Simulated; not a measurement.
{"material": "amorphous Ge₃₃Se₃₆Te₃₁", "family": "infrared chalcogenide glasses", "design": {"base": "Ge", "second": "Te", "second_percent": 31, "third": "Se", "third_percent": 36, "fourth": null, "fourth_percent": 0}, "nominal_atomic_percent": {"Ge": 33.0, "Se": 36.0, "Te": 31.0}, "method": "One cell of this glass, which learned potentials quenched from the melt and DFT then relaxed. One cell's values scatter about the glass's. The melts were cooled under a load, which was chosen to bring six trial glasses near their measured densities. So fast a quench leaves more disorder than a real glass has, and the composition may really crystallise or unmix. VASP then calculated the cells in r²SCAN+rVV10 at one k-point, without spin. A cell counts as relaxed if no force is over 0.15 eV/Å. A learned potential proposes how the ions follow a strain or a field, and directions in which it slides are pinned. That can leave one cell's modulus a fifth too high. The moduli are Voigt's averages, an upper bound. Neighbours are counted within 0.4 Å of the sum of their covalent radii but not across four-membered rings, and their means are over the atoms. The mean bond length averages each kind of bond's median. The formation energy is from the elements' crystals and molecules, whose runs had their own cutoff and k-meshes, with no correction. The electrons' responses are plain r²SCAN's. The spectrum is of independent electrons on a finer mesh, with the empty bands raised by HSE06's shift. Tauc's line is fitted where α is 100,000 to 400,000 per cm. The index is at 1550 nm, from that spectrum alone. The index leaves out the defects' absorption, below the Tauc gap or under 0.25 eV in r²SCAN. A nearly gapless cell's index can be a fifth from the others'.", "check_against_measurements": {"summary": "Against measurements on chalcogenide films and glasses, this method's mean error, and its root-mean-square error in a change, were: density 3% low and 4% (32 cases, and 1 with no value); Young's modulus 14% low and 20% (32 cases); index 7% high and 11% (18 cases); dielectric constant κ 4% high and 24% (8 cases, and 2 with no value); Tauc gap 22% low and 29% (27 cases). Over amorphous materials of all sorts, they were 1% high and 2% for 50 bond lengths, and 1% high and 13% for 53 coordination numbers. Between like materials the Tauc gap did no better than predicting no change. There were too few cases to judge dielectric constant κ. No formation energy or thermal conductivity was compared.", "properties": {"density": {"bar": "met", "least_change_taken_as_resolved": "10%"}, "Young's modulus": {"bar": "missed, with an error in a change of 20%, against a bar of 13% and 44% for predicting no change", "least_change_taken_as_resolved": "22%"}, "refractive index": {"bar": "missed, with an error in a change of 11%, against a bar of 3.5% and 22% for predicting no change", "least_change_taken_as_resolved": "13%"}, "mean bond length": {"bar": "missed, with an error in a change of 2.7% among films, against a bar of 2% and 22% for predicting no change", "least_change_taken_as_resolved": "4%"}, "mean coordination number": {"bar": "missed, with an error in a change of 13% (15% among films), against a bar of 10% and 69% for predicting no change", "least_change_taken_as_resolved": "17%"}}, "failed": {"Tauc gap, between like materials": "an error in a change of 29%, against a bar of 9% and 24% for predicting no change"}}, "atoms_in_the_cell": {"Ge": 33, "Se": 36, "Te": 31}, "density_g_per_cm3": 4.811, "youngs_modulus_gpa": 18.174, "mean_coordination": 2.66, "mean_bond_length_angstrom": 2.506, "formation_energy_ev_per_atom": -0.074, "static_dielectric_constant": 13.591, "refractive_index": 3.073, "tauc_gap_ev": 1.199, "bulk_modulus_gpa": 13.66, "shear_modulus_gpa": 7.109, "electronic_dielectric_constant": 8.852, "hse06_gap_between_levels_at_gamma_ev": 1.318, "failures": [], "structure_from_the_learned_potential": {"cubic_cell_side_angstrom": 14.619, "positions_angstrom": {"Ge": [[11.974, 13.55, 11.456], [5.709, 10.709, 8.299], [6.97, 2.17, 5.117], [2.844, 3.304, 12.202], [3.477, 12.163, 6.807], [7.616, 2.558, 8.604], [9.498, 12.225, 1.674], [3.993, 13.18, 13.573], [0.438, 2.568, 3.988], [10.33, 0.994, 7.107], [10.701, 4.585, 0.11], [3.926, 4.338, 14.187], [12.453, 5.24, 1.852], [8.797, 6.627, 1.988], [9.913, 8.823, 9.4], [2.08, 6.857, 12.39], [6.339, 2.609, 12.01], [2.365, 14.151, 1.344], [13.057, 12.272, 1.922], [14.308, 2.923, 7.295], [9.709, 1.791, 13.252], [6.816, 13.756, 7.084], [0.503, 12.003, 13.601], [3.714, 0.811, 4.99], [6.365, 8.857, 9.791], [7.809, 8.849, 2.488], [11.916, 2.459, 5.066], [14.526, 8.34, 0.363], [13.263, 10.414, 6.669], [0.123, 11.839, 5.352], [11.182, 10.903, 9.021], [7.196, 11.4, 14.53], [14.244, 8.803, 3.485]], "Se": [[3.623, 12.149, 1.099], [1.445, 10.159, 0.164], [11.071, 7.139, 10.57], [6.537, 8.347, 4.438], [6.949, 5.036, 2.433], [4.482, 12.687, 8.93], [11.114, 13.87, 1.988], [10.587, 5.979, 3.385], [9.316, 6.507, 14.338], [6.251, 3.939, 13.986], [1.759, 0.163, 3.528], [8.184, 4.199, 5.009], [7.162, 4.083, 10.354], [0.106, 13.899, 0.463], [8.29, 9.34, 11.043], [1.344, 13.145, 6.933], [13.944, 1.082, 5.786], [13.508, 10.275, 9.048], [1.3, 10.522, 3.805], [10.108, 12.463, 10.478], [3.541, 6.707, 14.277], [13.098, 8.296, 5.516], [13.113, 13.099, 4.22], [13.314, 4.484, 5.793], [9.516, 11.118, 14.164], [4.282, 1.696, 11.178], [6.266, 9.368, 0.733], [8.68, 0.521, 9.072], [3.784, 0.784, 14.519], [12.637, 8.971, 1.69], [7.724, 0.736, 12.403], [5.161, 8.103, 11.655], [7.679, 11.382, 7.237], [11.312, 0.01, 13.455], [5.72, 2.205, 7.18], [2.809, 5.218, 10.786]], "Te": [[2.205, 2.902, 7.919], [14.095, 7.102, 12.705], [8.625, 0.149, 5.093], [12.717, 2.564, 9.354], [5.079, 6.596, 3.319], [9.508, 3.696, 7.2], [6.707, 6.911, 8.091], [5.381, 1.889, 3.114], [9.249, 2.569, 1.064], [11.041, 11.762, 6.618], [3.426, 4.618, 6.022], [12.897, 11.329, 12.539], [13.672, 14.56, 9.731], [7.168, 13.337, 1.62], [12.143, 6.157, 8.441], [5.961, 12.065, 12.346], [0.049, 5.764, 9.466], [4.943, 13.022, 4.86], [2.843, 9.085, 11.265], [2.089, 12.929, 11.811], [0.527, 2.361, 12.766], [1.227, 7.116, 2.308], [1.574, 6.594, 5.808], [10.861, 3.854, 12.214], [2.804, 3.491, 1.774], [0.581, 4.244, 0.153], [12.778, 2.497, 2.486], [9.046, 7.925, 7.101], [9.572, 10.404, 3.542], [1.789, 7.766, 8.357], [3.902, 9.604, 6.733]]}}, "structure_relaxed_by_dft": {"cubic_cell_side_angstrom": 14.696, "positions_angstrom": {"Ge": [[11.992, 13.627, 11.449], [5.781, 10.782, 8.41], [6.987, 2.175, 5.163], [2.848, 3.381, 12.249], [3.543, 12.25, 6.869], [7.671, 2.56, 8.679], [9.596, 12.204, 1.727], [4.055, 13.249, 13.646], [0.326, 2.808, 4.072], [10.393, 1.013, 7.218], [10.744, 4.55, 0.127], [3.916, 4.374, 14.252], [12.501, 5.255, 1.866], [8.808, 6.641, 1.964], [9.948, 8.813, 9.347], [2.11, 6.975, 12.418], [6.34, 2.682, 12.062], [2.417, 14.238, 1.36], [13.227, 12.277, 1.952], [14.407, 2.956, 7.334], [9.675, 1.705, 13.33], [6.872, 13.838, 7.168], [0.511, 12.121, 13.665], [3.701, 0.858, 5.004], [6.395, 8.862, 9.831], [7.802, 8.854, 2.515], [11.969, 2.448, 5.09], [14.546, 8.427, 0.345], [13.387, 10.506, 6.691], [0.192, 11.923, 5.379], [11.204, 10.909, 8.975], [7.241, 11.421, 14.651], [14.326, 8.849, 3.52]], "Se": [[3.656, 12.221, 1.09], [1.386, 10.254, 0.193], [10.987, 7.052, 10.542], [6.515, 8.254, 4.433], [7.034, 4.958, 2.435], [4.534, 12.787, 9.004], [11.229, 13.841, 1.998], [10.617, 5.977, 3.356], [9.334, 6.461, 14.392], [6.254, 4.04, 14.019], [1.792, 0.182, 3.512], [8.25, 4.186, 5.022], [7.23, 4.12, 10.398], [0.13, 13.989, 0.49], [8.356, 9.333, 11.031], [1.399, 13.215, 6.987], [14.06, 1.115, 5.816], [13.531, 10.314, 9.079], [1.329, 10.561, 3.844], [10.172, 12.395, 10.539], [3.482, 6.743, 14.367], [13.166, 8.381, 5.558], [13.243, 13.18, 4.239], [13.481, 4.485, 5.696], [9.553, 11.006, 14.34], [4.297, 1.776, 11.217], [6.223, 9.44, 0.81], [8.777, 0.545, 9.185], [3.832, 0.797, 14.587], [12.674, 9.002, 1.738], [7.647, 0.753, 12.483], [5.223, 8.124, 11.726], [7.76, 11.483, 7.357], [11.209, 14.555, 13.493], [5.764, 2.216, 7.258], [2.84, 5.302, 10.829]], "Te": [[2.238, 3.003, 7.95], [14.181, 7.192, 12.738], [8.679, 0.162, 5.186], [12.832, 2.719, 9.437], [5.113, 6.502, 3.243], [9.546, 3.7, 7.231], [6.678, 6.982, 8.034], [5.403, 1.908, 3.141], [9.301, 2.503, 1.07], [11.19, 11.92, 6.604], [3.428, 4.685, 5.986], [12.986, 11.464, 12.581], [13.682, 14.686, 9.753], [7.324, 13.441, 1.586], [12.229, 6.122, 8.505], [6.021, 12.06, 12.448], [0.069, 5.854, 9.549], [5.022, 13.158, 4.937], [2.959, 9.253, 11.473], [2.117, 13.035, 11.881], [0.544, 2.39, 12.819], [1.244, 7.212, 2.266], [1.573, 6.678, 5.918], [10.899, 3.732, 12.3], [2.79, 3.475, 1.74], [0.527, 4.252, 0.145], [12.809, 2.489, 2.486], [9.058, 7.939, 7.039], [9.508, 10.443, 3.665], [1.802, 7.902, 8.42], [3.998, 9.69, 6.784]]}}, "run_times": ["melt and quench on a learned NEP in LAMMPS, and an anneal on PET-MAD-S 1.6, 6 runs (100 atoms): 972 to 1,108 s each on 4 vCPUs (AMD EPYC, Intel Xeon).", "r²SCAN+rVV10 relaxation in VASP, 6 runs (100 atoms): 653 to 1,612 s each on 16 vCPUs (AMD EPYC, Intel Xeon).", "r²SCAN response to a field in VASP, with no result: 7,914 s on 16 vCPUs (AMD EPYC).", "r²SCAN+rVV10 elastic constants in VASP, 6 runs (100 atoms): 889 to 1,703 s each on 16 vCPUs (AMD EPYC).", "HSE06 levels in VASP, 4 runs (100 atoms): 177 to 363 s each on 16 vCPUs (AMD EPYC, Intel Xeon).", "r²SCAN optical spectrum in VASP, 4 runs (100 atoms): 346 to 1,054 s each on 16 vCPUs (AMD EPYC, Intel Xeon).", "r²SCAN response to a field in VASP, 3 runs (100 atoms): 2,508 to 4,986 s each on 16 vCPUs (AMD EPYC).", "r²SCAN+rVV10 force constants in VASP, 3 runs (100 atoms): 686 to 1,226 s each on 16 vCPUs (AMD EPYC, Intel Xeon)."]}